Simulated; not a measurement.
{"series": "Core levels after adsorption of the compounds MI4 on β-Si₃N₄(0001) with 6.0 NH₂ and 6.0 NH per nm²", "what_changes": "the central atom M", "about": "These values are gathered from the members' own records, and the series may have further members that aren't given here. A pair of members is compared in the methods that have both. The methods disagree on it if two put it in opposite orders, each by more than any stated margin, and it's otherwise too close to tell if one is within that margin. Signs are counted likewise. A percentage is null where the mean size is within the margin. Agreement between methods doesn't show that they're right.", "quantities": [{"quantity": "shift of the named atom's line from the free molecule's, in eV", "methods_and_checks": ["Plane-wave PAW DFT in VASP 6.6.1, as the difference of total energies with and without a core hole, corrected on a surface for the hole's periodic images. Each functional takes the same structure, which r²SCAN+rVV10 in our DFT code relaxed, mostly from a learned potential's proposal. Each element's binding energies are tied to one measured line, so the functionals' agreement on their size shows little, and it's their changes between members that test them. The runs have a frozen core, and on our test molecules r²SCAN's 2p shifts of Al, Si, P and S were on average 6 to 7% larger than all-electron PySCF's, by up to 0.6 eV, and some metals' were off by as large a share or more. A small shift whose initial- and final-state parts nearly cancel can be off by a larger one. A member with unlike atoms of an element gives the sort that its note names. Unless the quantity names an element, that atom can be of another element from one member to the next, as the one that binds comes first. Outside metals each face has its own zero, its vacuum level, so a change of binding energy between faces includes that of their potentials, and spectra wouldn't show it as it stands. Members can differ in their site and coverage, and their own records have the known errors."], "members": [{"member": "TiI4", "note": "Its energy was slow to settle, probably as electrons drifted into a level that the hole pulls down, so every functional's value may include some or all of that transfer.", "r²SCAN": -3.04, "HSE06": -2.95, "PBEsol": -3.01}, {"member": "HfI4", "note": "4f7/2 of Hf in HfI4, bonded to 4 I, and to N of the surface; counted from free HfI4's Hf bonded to 4 I; its own record has a doubt; its sort is unchecked against measurements. Its energy was slow to settle, probably as electrons drifted into a level that the hole pulls down, so every functional's value may include some or all of that transfer.", "r²SCAN": -2.17, "HSE06": -2.12, "PBEsol": -2.2}], "agreement": {"margin": 0.1, "all methods": {"on_each_member's_sign": {"agree": 2, "disagree": 0}, "on_each_pair's_order": {"agree": 1, "disagree": 0}}, "HSE06 against r²SCAN": {"on_each_member's_sign": {"agree": 2, "disagree": 0}, "on_each_pair's_order": {"agree": 1, "disagree": 0}, "mean_difference": 0.07, "mean_absolute_difference_as_percent_of_the_mean_size": 2.7, "mean_absolute_difference_in_changes_between_members_as_percent_of_their_mean_size": 4.6}, "PBEsol against r²SCAN": {"on_each_member's_sign": {"agree": 2, "disagree": 0}, "on_each_pair's_order": {"agree": 1, "disagree": 0}, "mean_difference": 0.0, "mean_absolute_difference_as_percent_of_the_mean_size": 1.2, "mean_absolute_difference_in_changes_between_members_as_percent_of_their_mean_size": 6.9}}}, {"quantity": "I 3d5/2 binding energy from the clean face's vacuum level, in eV", "methods_and_checks": ["Plane-wave PAW DFT in VASP 6.6.1, as the difference of total energies with and without a core hole, corrected on a surface for the hole's periodic images. Each functional takes the same structure, which r²SCAN+rVV10 in our DFT code relaxed, mostly from a learned potential's proposal. Each element's binding energies are tied to one measured line, so the functionals' agreement on their size shows little, and it's their changes between members that test them. The runs have a frozen core, and on our test molecules r²SCAN's 2p shifts of Al, Si, P and S were on average 6 to 7% larger than all-electron PySCF's, by up to 0.6 eV, and some metals' were off by as large a share or more. A small shift whose initial- and final-state parts nearly cancel can be off by a larger one. A member with unlike atoms of an element gives the sort that its note names. Unless the quantity names an element, that atom can be of another element from one member to the next, as the one that binds comes first. Outside metals each face has its own zero, its vacuum level, so a change of binding energy between faces includes that of their potentials, and spectra wouldn't show it as it stands. Members can differ in their site and coverage, and their own records have the known errors."], "members": [{"member": "TiI4", "note": "", "r²SCAN": 622.53, "HSE06": 622.58, "PBEsol": 622.62}, {"member": "HfI4", "note": "3d5/2 of I in HfI4, bonded to Hf; its sort is unchecked against measurements", "r²SCAN": 623.41, "HSE06": 623.44, "PBEsol": 623.48}], "agreement": {"margin": 0.1, "all methods": {"on_each_member's_sign": {"agree": 2, "disagree": 0}, "on_each_pair's_order": {"agree": 1, "disagree": 0}}, "HSE06 against r²SCAN": {"on_each_member's_sign": {"agree": 2, "disagree": 0}, "on_each_pair's_order": {"agree": 1, "disagree": 0}, "mean_difference": 0.04, "mean_absolute_difference_as_percent_of_the_mean_size": 0.0, "mean_absolute_difference_in_changes_between_members_as_percent_of_their_mean_size": 2.3}, "PBEsol against r²SCAN": {"on_each_member's_sign": {"agree": 2, "disagree": 0}, "on_each_pair's_order": {"agree": 1, "disagree": 0}, "mean_difference": 0.08, "mean_absolute_difference_as_percent_of_the_mean_size": 0.0, "mean_absolute_difference_in_changes_between_members_as_percent_of_their_mean_size": 2.3}}}, {"quantity": "shift from the substrate's own line, of a surface atom that the species has changed, in eV", "methods_and_checks": ["Plane-wave PAW DFT in VASP 6.6.1, as the difference of total energies with and without a core hole, corrected on a surface for the hole's periodic images. Each functional takes the same structure, which r²SCAN+rVV10 in our DFT code relaxed, mostly from a learned potential's proposal. Each element's binding energies are tied to one measured line, so the functionals' agreement on their size shows little, and it's their changes between members that test them. The runs have a frozen core, and on our test molecules r²SCAN's 2p shifts of Al, Si, P and S were on average 6 to 7% larger than all-electron PySCF's, by up to 0.6 eV, and some metals' were off by as large a share or more. A small shift whose initial- and final-state parts nearly cancel can be off by a larger one. A member with unlike atoms of an element gives the sort that its note names. Unless the quantity names an element, that atom can be of another element from one member to the next, as the one that binds comes first. Outside metals each face has its own zero, its vacuum level, so a change of binding energy between faces includes that of their potentials, and spectra wouldn't show it as it stands. Members can differ in their site and coverage, and their own records have the known errors."], "members": [{"member": "TiI4", "note": "1s of surface N bonded to H and Si, and to Ti of the species; its sort is unchecked against measurements", "r²SCAN": 0.43, "HSE06": 0.48, "PBEsol": 0.39}, {"member": "HfI4", "note": "1s of surface N bonded to 2 H and Si, and to Hf of the species; its sort is unchecked against measurements", "r²SCAN": 2.51, "HSE06": 2.59, "PBEsol": 2.32}], "agreement": {"margin": 0.1, "all methods": {"on_each_member's_sign": {"agree": 2, "disagree": 0}, "on_each_pair's_order": {"agree": 1, "disagree": 0}}, "HSE06 against r²SCAN": {"on_each_member's_sign": {"agree": 2, "disagree": 0}, "on_each_pair's_order": {"agree": 1, "disagree": 0}, "mean_difference": 0.065, "mean_absolute_difference_as_percent_of_the_mean_size": 4.4, "mean_absolute_difference_in_changes_between_members_as_percent_of_their_mean_size": 1.4}, "PBEsol against r²SCAN": {"on_each_member's_sign": {"agree": 2, "disagree": 0}, "on_each_pair's_order": {"agree": 1, "disagree": 0}, "mean_difference": -0.115, "mean_absolute_difference_as_percent_of_the_mean_size": 7.8, "mean_absolute_difference_in_changes_between_members_as_percent_of_their_mean_size": 7.2}}}]}